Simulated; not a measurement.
{"formula": "BaCaVO(PO4)2", "space_group": "P2_1/c", "property": "infrared spectrum", "method": {"name": "r²SCAN+U (U = 1 eV on V), from the harmonic vibrations at Γ and the Born charges, with those charges from Berry phases, and with the electronic permittivity in HSE06", "program": "dft", "known_error": "In our tests of r²SCAN on 200 measured infrared and Raman lines of 41 crystals, half of the frequencies were within 1.6% and nine in ten within 7%, soft ones worst, but no intensity was compared with a measurement; none of those tests was on a magnet."}, "notes": ["In our tests HSE06's electronic permittivity was 5% below the measured one in MnO, and 7 to 25% below PBEsol+U's in four oxides.", "By symmetry, the optical modes are 42Ag + 42Bg, seen in Raman spectra alone; and 41Au + 40Bu, seen in infrared spectra alone.", "Only a few kinds of bond are examined in naming a mode's motion, so it may also stretch others.", "The lines are at their harmonic, transverse frequencies. Stability away from Γ wasn't calculated. Intensities are areas, averaged over directions and for a mole of the formula as it's written. A relative one has the largest as 100, and is null where symmetry forbids the line. Brackets give the direction of the field that is absorbed. Only the main shares of the kinetic energy are given.", "The remaining notes are on the crystal's structure and ground state.", "r²SCAN+U can choose the wrong magnetic order, or give one to a crystal that really has none.", "A U can give moments to a compound with one d electron that really has none, as it does the metal SrVO₃, and VO₂, whose ions really pair."], "caution": "Some of these results are doubtful; see the notes after them.", "structure": {"cell": {"a": 7.307, "b": 7.053, "c": 14.474, "beta": 101.62}, "sites": [["Ba", "4e", 0.1211, 0.2347, 0.0718], ["Ca", "4e", 0.3114, 0.0193, 0.8395], ["V", "4e", 0.3456, 0.5155, 0.8323], ["P", "4e", 0.038, 0.7235, 0.1994], ["P", "4e", 0.3779, 0.7241, 0.9989], ["O", "4e", 0.0033, 0.6179, 0.6268], ["O", "4e", 0.1359, 0.5482, 0.1744], ["O", "4e", 0.1522, 0.7141, 0.7979], ["O", "4e", 0.1615, 0.1793, 0.2806], ["O", "4e", 0.2387, 0.5599, 0.9753], ["O", "4e", 0.2837, 0.5827, 0.4956], ["O", "4e", 0.4536, 0.5301, 0.7457], ["O", "4e", 0.4785, 0.201, 0.4076], ["O", "4e", 0.4868, 0.7208, 0.915]], "relaxed_in": "r²SCAN+U (U = 1 eV on V)", "starting_structure": "a measured one from the Crystallography Open Database"}, "values": {"infrared_active_lines": 81, "strongest_line_cm-1": 932, "its_intensity_km_per_mol": 1110, "total_intensity_km_per_mol": 10052, "highest_polar_longitudinal_frequency_cm-1": 1195, "lines": [{"frequency_cm-1": 58, "symmetry": "Bu (⊥ b)", "relative_intensity": 3, "raman_active": false, "kinetic_energy": "Ba 57%, O 28%"}, {"frequency_cm-1": 63, "symmetry": "Bg", "relative_intensity": null, "raman_active": true, "kinetic_energy": "Ba 37%, O 32%"}, {"frequency_cm-1": 66, "symmetry": "Au (∥ b)", "relative_intensity": 0, "raman_active": false, "kinetic_energy": "Ba 87%"}, {"frequency_cm-1": 69, "symmetry": "Bg", "relative_intensity": null, "raman_active": true, "kinetic_energy": "Ba 93%"}, {"frequency_cm-1": 71, "symmetry": "Ag", "relative_intensity": null, "raman_active": true, "kinetic_energy": "Ba 92%"}, {"frequency_cm-1": 76, "symmetry": "Ag", "relative_intensity": null, "raman_active": true, "kinetic_energy": "Ba 74%"}, {"frequency_cm-1": 78, "symmetry": "Bu (⊥ b)", "relative_intensity": 0, "raman_active": false, "kinetic_energy": "Ba 78%"}, {"frequency_cm-1": 83, "symmetry": "Au (∥ b)", "relative_intensity": 5, "raman_active": false, "kinetic_energy": "Ba 39%, O 38%"}, {"frequency_cm-1": 84, "symmetry": "Au (∥ b)", "relative_intensity": 0, "raman_active": false, "kinetic_energy": "Ba 78%"}, {"frequency_cm-1": 85, "symmetry": "Ag", "relative_intensity": null, "raman_active": true, "kinetic_energy": "Ba 72%"}, {"frequency_cm-1": 91, "symmetry": "Bg", "relative_intensity": null, "raman_active": true, "kinetic_energy": "Ba 60%, O 20%"}, {"frequency_cm-1": 95, "symmetry": "Ag", "relative_intensity": null, "raman_active": true, "kinetic_energy": "O 51%"}, {"frequency_cm-1": 99, "symmetry": "Bg", "relative_intensity": null, "raman_active": true, "kinetic_energy": "Ba 81%"}, {"frequency_cm-1": 104, "symmetry": "Bu (⊥ b)", "relative_intensity": 10, "raman_active": false, "kinetic_energy": "Ba 48%, O 33%"}, {"frequency_cm-1": 106, "symmetry": "Ag", "relative_intensity": null, "raman_active": true, "kinetic_energy": "O 63%, V 19%"}, {"frequency_cm-1": 107, "symmetry": "Bu (⊥ b)", "relative_intensity": 3, "raman_active": false, "kinetic_energy": "O 44%, Ba 20%"}, {"frequency_cm-1": 112, "symmetry": "Au (∥ b)", "relative_intensity": 0, "raman_active": false, "kinetic_energy": "O 48%, Ba 19%, P 15%"}, {"frequency_cm-1": 112, "symmetry": "Bg", "relative_intensity": null, "raman_active": true, "kinetic_energy": "O 57%, Ca 17%"}, {"frequency_cm-1": 119, "symmetry": "Au (∥ b)", "relative_intensity": 0, "raman_active": false, "kinetic_energy": "O 49%, Ba 25%, P 16%"}, {"frequency_cm-1": 121, "symmetry": "Bu (⊥ b)", "relative_intensity": 4, "raman_active": false, "kinetic_energy": "O 52%, Ba 25%, P 18%"}, {"frequency_cm-1": 124, "symmetry": "Ag", "relative_intensity": null, "raman_active": true, "kinetic_energy": "O 47%, Ba 20%, P 16%"}, {"frequency_cm-1": 128, "symmetry": "Bg", "relative_intensity": null, "raman_active": true, "kinetic_energy": "O 75%"}, {"frequency_cm-1": 131, "symmetry": "Au (∥ b)", "relative_intensity": 0, "raman_active": false, "kinetic_energy": "O 75%"}, {"frequency_cm-1": 137, "symmetry": "Ag", "relative_intensity": null, "raman_active": true, "kinetic_energy": "O 66%"}, {"frequency_cm-1": 138, "symmetry": "Bu (⊥ b)", "relative_intensity": 4, "raman_active": false, "kinetic_energy": "O 74%"}, {"frequency_cm-1": 139, "symmetry": "Bg", "relative_intensity": null, "raman_active": true, "kinetic_energy": "O 68%, P 24%"}, {"frequency_cm-1": 139, "symmetry": "Au (∥ b)", "relative_intensity": 0, "raman_active": false, "kinetic_energy": "O 74%"}, {"frequency_cm-1": 144, "symmetry": "Ag", "relative_intensity": null, "raman_active": true, "kinetic_energy": "O 75%"}, {"frequency_cm-1": 148, "symmetry": "Bg", "relative_intensity": null, "raman_active": true, "kinetic_energy": "O 54%, Ca 18%"}, {"frequency_cm-1": 150, "symmetry": "Au (∥ b)", "relative_intensity": 0, "raman_active": false, "kinetic_energy": "O 69%"}, {"frequency_cm-1": 153, "symmetry": "Bg", "relative_intensity": null, "raman_active": true, "kinetic_energy": "O 63%, P 16%"}, {"frequency_cm-1": 158, "symmetry": "Ag", "relative_intensity": null, "raman_active": true, "kinetic_energy": "O 70%"}, {"frequency_cm-1": 162, "symmetry": "Bu (⊥ b)", "relative_intensity": 3, "raman_active": false, "kinetic_energy": "O 55%, Ca 25%"}, {"frequency_cm-1": 163, "symmetry": "Au (∥ b)", "relative_intensity": 2, "raman_active": false, "kinetic_energy": "O 40%, Ca 38%"}, {"frequency_cm-1": 167, "symmetry": "Bu (⊥ b)", "relative_intensity": 6, "raman_active": false, "kinetic_energy": "O 67%"}, {"frequency_cm-1": 168, "symmetry": "Bg", "relative_intensity": null, "raman_active": true, "kinetic_energy": "O 48%, Ca 29%, V 16%"}, {"frequency_cm-1": 178, "symmetry": "Ag", "relative_intensity": null, "raman_active": true, "kinetic_energy": "O 67%, P 18%"}, {"frequency_cm-1": 178, "symmetry": "Au (∥ b)", "relative_intensity": 0, "raman_active": false, "kinetic_energy": "O 68%"}, {"frequency_cm-1": 183, "symmetry": "Bg", "relative_intensity": null, "raman_active": true, "kinetic_energy": "O 69%, P 19%"}, {"frequency_cm-1": 187, "symmetry": "Ag", "relative_intensity": null, "raman_active": true, "kinetic_energy": "O 52%, Ca 32%"}, {"frequency_cm-1": 188, "symmetry": "Bu (⊥ b)", "relative_intensity": 8, "raman_active": false, "kinetic_energy": "O 60%, Ca 31%"}, {"frequency_cm-1": 189, "symmetry": "Au (∥ b)", "relative_intensity": 7, "raman_active": false, "kinetic_energy": "Ca 46%, O 46%"}, {"frequency_cm-1": 192, "symmetry": "Bg", "relative_intensity": null, "raman_active": true, "kinetic_energy": "O 67%, Ca 24%"}, {"frequency_cm-1": 195, "symmetry": "Bu (⊥ b)", "relative_intensity": 2, "raman_active": false, "kinetic_energy": "O 57%, Ca 35%"}, {"frequency_cm-1": 195, "symmetry": "Ag", "relative_intensity": null, "raman_active": true, "kinetic_energy": "O 68%, Ca 24%"}, {"frequency_cm-1": 201, "symmetry": "Au (∥ b)", "relative_intensity": 7, "raman_active": false, "kinetic_energy": "O 58%, Ca 33%"}, {"frequency_cm-1": 202, "symmetry": "Bg", "relative_intensity": null, "raman_active": true, "kinetic_energy": "O 60%, Ca 20%"}, {"frequency_cm-1": 203, "symmetry": "Ag", "relative_intensity": null, "raman_active": true, "kinetic_energy": "O 50%, Ca 36%"}, {"frequency_cm-1": 204, "symmetry": "Bu (⊥ b)", "relative_intensity": 4, "raman_active": false, "kinetic_energy": "O 67%, Ca 20%"}, {"frequency_cm-1": 213, "symmetry": "Ag", "relative_intensity": null, "raman_active": true, "kinetic_energy": "O 63%, Ca 29%"}, {"frequency_cm-1": 219, "symmetry": "Bu (⊥ b)", "relative_intensity": 2, "raman_active": false, "kinetic_energy": "O 50%, Ca 32%"}, {"frequency_cm-1": 220, "symmetry": "Au (∥ b)", "relative_intensity": 0, "raman_active": false, "kinetic_energy": "O 89%"}, {"frequency_cm-1": 222, "symmetry": "Ag", "relative_intensity": null, "raman_active": true, "kinetic_energy": "O 72%, P 17%"}, {"frequency_cm-1": 225, "symmetry": "Au (∥ b)", "relative_intensity": 3, "raman_active": false, "kinetic_energy": "O 81%"}, {"frequency_cm-1": 228, "symmetry": "Bu (⊥ b)", "relative_intensity": 1, "raman_active": false, "kinetic_energy": "O 86%"}, {"frequency_cm-1": 231, "symmetry": "Bg", "relative_intensity": null, "raman_active": true, "kinetic_energy": "O 56%, Ca 30%"}, {"frequency_cm-1": 234, "symmetry": "Ag", "relative_intensity": null, "raman_active": true, "kinetic_energy": "O 73%, Ca 16%"}, {"frequency_cm-1": 237, "symmetry": "Bg", "relative_intensity": null, "raman_active": true, "kinetic_energy": "O 81%"}, {"frequency_cm-1": 242, "symmetry": "Bg", "relative_intensity": null, "raman_active": true, "kinetic_energy": "O 53%, Ca 32%"}, {"frequency_cm-1": 244, "symmetry": "Bu (⊥ b)", "relative_intensity": 1, "raman_active": false, "kinetic_energy": "O 70%, Ca 20%"}, {"frequency_cm-1": 245, "symmetry": "Au (∥ b)", "relative_intensity": 0, "raman_active": false, "kinetic_energy": "O 63%, Ca 18%"}, {"frequency_cm-1": 253, "symmetry": "Au (∥ b)", "relative_intensity": 12, "raman_active": false, "kinetic_energy": "O 50%, Ca 39%"}, {"frequency_cm-1": 254, "symmetry": "Ag", "relative_intensity": null, "raman_active": true, "kinetic_energy": "O 63%, Ca 16%"}, {"frequency_cm-1": 256, "symmetry": "Bg", "relative_intensity": null, "raman_active": true, "kinetic_energy": "O 68%, Ca 21%"}, {"frequency_cm-1": 263, "symmetry": "Bu (⊥ b)", "relative_intensity": 0, "raman_active": false, "kinetic_energy": "O 66%, Ca 16%"}, {"frequency_cm-1": 265, "symmetry": "Bg", "relative_intensity": null, "raman_active": true, "kinetic_energy": "O 58%, Ca 26%"}, {"frequency_cm-1": 267, "symmetry": "Au (∥ b)", "relative_intensity": 1, "raman_active": false, "kinetic_energy": "O 69%, Ca 18%"}, {"frequency_cm-1": 268, "symmetry": "Bu (⊥ b)", "relative_intensity": 8, "raman_active": false, "kinetic_energy": "O 71%, Ca 15%"}, {"frequency_cm-1": 271, "symmetry": "Bu (⊥ b)", "relative_intensity": 3, "raman_active": false, "kinetic_energy": "O 70%, Ca 19%"}, {"frequency_cm-1": 271, "symmetry": "Ag", "relative_intensity": null, "raman_active": true, "kinetic_energy": "O 66%, Ca 18%"}, {"frequency_cm-1": 277, "symmetry": "Au (∥ b)", "relative_intensity": 0, "raman_active": false, "kinetic_energy": "O 79%"}, {"frequency_cm-1": 284, "symmetry": "Ag", "relative_intensity": null, "raman_active": true, "kinetic_energy": "O 70%"}, {"frequency_cm-1": 286, "symmetry": "Bg", "relative_intensity": null, "raman_active": true, "kinetic_energy": "O 63%, Ca 22%"}, {"frequency_cm-1": 287, "symmetry": "Ag", "relative_intensity": null, "raman_active": true, "kinetic_energy": "O 36%, Ca 33%, V 30%"}, {"frequency_cm-1": 294, "symmetry": "Bg", "relative_intensity": null, "raman_active": true, "kinetic_energy": "O 84%"}, {"frequency_cm-1": 296, "symmetry": "Bu (⊥ b)", "relative_intensity": 6, "raman_active": false, "kinetic_energy": "O 73%, Ca 18%"}, {"frequency_cm-1": 302, "symmetry": "Au (∥ b)", "relative_intensity": 1, "raman_active": false, "kinetic_energy": "O 50%, V 30%"}, {"frequency_cm-1": 308, "symmetry": "Ag", "relative_intensity": null, "raman_active": true, "kinetic_energy": "O 78%"}, {"frequency_cm-1": 314, "symmetry": "Au (∥ b)", "relative_intensity": 8, "raman_active": false, "kinetic_energy": "O 67%, V 15%"}, {"frequency_cm-1": 336, "symmetry": "Bg", "relative_intensity": null, "raman_active": true, "kinetic_energy": "O 54%, V 37%"}, {"frequency_cm-1": 340, "symmetry": "Ag", "relative_intensity": null, "raman_active": true, "kinetic_energy": "V 55%, O 40%"}, {"frequency_cm-1": 343, "symmetry": "Bu (⊥ b)", "relative_intensity": 39, "raman_active": false, "kinetic_energy": "O 48%, V 42%"}, {"frequency_cm-1": 344, "symmetry": "Bg", "relative_intensity": null, "raman_active": true, "kinetic_energy": "O 53%, V 33%"}, {"frequency_cm-1": 365, "symmetry": "Bu (⊥ b)", "relative_intensity": 1, "raman_active": false, "kinetic_energy": "O 58%, V 33%"}, {"frequency_cm-1": 367, "symmetry": "Au (∥ b)", "relative_intensity": 6, "raman_active": false, "kinetic_energy": "O 45%, V 44%"}, {"frequency_cm-1": 382, "symmetry": "Ag", "relative_intensity": null, "raman_active": true, "kinetic_energy": "O 65%, V 27%"}, {"frequency_cm-1": 402, "symmetry": "Bg", "relative_intensity": null, "raman_active": true, "kinetic_energy": "O 89%"}, {"frequency_cm-1": 402, "symmetry": "Bu (⊥ b)", "relative_intensity": 37, "raman_active": false, "kinetic_energy": "O 63%, V 30%"}, {"frequency_cm-1": 406, "symmetry": "Ag", "relative_intensity": null, "raman_active": true, "kinetic_energy": "O 85%"}, {"frequency_cm-1": 406, "symmetry": "Au (∥ b)", "relative_intensity": 11, "raman_active": false, "kinetic_energy": "O 59%, V 33%"}, {"frequency_cm-1": 418, "symmetry": "Bg", "relative_intensity": null, "raman_active": true, "kinetic_energy": "O 63%, V 29%"}, {"frequency_cm-1": 423, "symmetry": "Bu (⊥ b)", "relative_intensity": 2, "raman_active": false, "kinetic_energy": "O 96%"}, {"frequency_cm-1": 424, "symmetry": "Au (∥ b)", "relative_intensity": 1, "raman_active": false, "kinetic_energy": "O 90%"}, {"frequency_cm-1": 429, "symmetry": "Ag", "relative_intensity": null, "raman_active": true, "kinetic_energy": "O 94%"}, {"frequency_cm-1": 431, "symmetry": "Bg", "relative_intensity": null, "raman_active": true, "kinetic_energy": "O 87%"}, {"frequency_cm-1": 433, "symmetry": "Au (∥ b)", "relative_intensity": 0, "raman_active": false, "kinetic_energy": "O 83%"}, {"frequency_cm-1": 440, "symmetry": "Bu (⊥ b)", "relative_intensity": 0, "raman_active": false, "kinetic_energy": "O 98%"}, {"frequency_cm-1": 442, "symmetry": "Bg", "relative_intensity": null, "raman_active": true, "kinetic_energy": "O 96%"}, {"frequency_cm-1": 449, "symmetry": "Bu (⊥ b)", "relative_intensity": 3, "raman_active": false, "kinetic_energy": "O 70%, V 21%"}, {"frequency_cm-1": 478, "symmetry": "Ag", "relative_intensity": null, "raman_active": true, "kinetic_energy": "O 96%"}, {"frequency_cm-1": 478, "symmetry": "Au (∥ b)", "relative_intensity": 0, "raman_active": false, "kinetic_energy": "O 98%"}, {"frequency_cm-1": 482, "symmetry": "Bg", "relative_intensity": null, "raman_active": true, "kinetic_energy": "O 88%"}, {"frequency_cm-1": 486, "symmetry": "Ag", "relative_intensity": null, "raman_active": true, "kinetic_energy": "O 90%"}, {"frequency_cm-1": 507, "symmetry": "Bu (⊥ b)", "relative_intensity": 5, "raman_active": false, "kinetic_energy": "O 92%"}, {"frequency_cm-1": 508, "symmetry": "Au (∥ b)", "relative_intensity": 2, "raman_active": false, "kinetic_energy": "O 87%"}, {"frequency_cm-1": 524, "symmetry": "Au (∥ b)", "relative_intensity": 4, "raman_active": false, "kinetic_energy": "O 77%, P 21%"}, {"frequency_cm-1": 525, "symmetry": "Ag", "relative_intensity": null, "raman_active": true, "kinetic_energy": "O 75%, P 24%"}, {"frequency_cm-1": 533, "symmetry": "Au (∥ b)", "relative_intensity": 16, "raman_active": false, "kinetic_energy": "O 75%, P 24%"}, {"frequency_cm-1": 533, "symmetry": "Bu (⊥ b)", "relative_intensity": 9, "raman_active": false, "kinetic_energy": "O 75%, P 24%"}, {"frequency_cm-1": 555, "symmetry": "Bu (⊥ b)", "relative_intensity": 7, "raman_active": false, "kinetic_energy": "O 75%, P 24%"}, {"frequency_cm-1": 560, "symmetry": "Bg", "relative_intensity": null, "raman_active": true, "kinetic_energy": "O 74%, P 23%"}, {"frequency_cm-1": 569, "symmetry": "Ag", "relative_intensity": null, "raman_active": true, "kinetic_energy": "O 77%, P 19%"}, {"frequency_cm-1": 569, "symmetry": "Bg", "relative_intensity": null, "raman_active": true, "kinetic_energy": "O 78%, P 18%"}, {"frequency_cm-1": 573, "symmetry": "Au (∥ b)", "relative_intensity": 5, "raman_active": false, "kinetic_energy": "O 76%, P 21%"}, {"frequency_cm-1": 576, "symmetry": "Bu (⊥ b)", "relative_intensity": 7, "raman_active": false, "kinetic_energy": "O 77%, P 18%"}, {"frequency_cm-1": 577, "symmetry": "Ag", "relative_intensity": null, "raman_active": true, "kinetic_energy": "O 72%, P 27%"}, {"frequency_cm-1": 580, "symmetry": "Bg", "relative_intensity": null, "raman_active": true, "kinetic_energy": "O 74%, P 23%"}, {"frequency_cm-1": 602, "symmetry": "Ag", "relative_intensity": null, "raman_active": true, "kinetic_energy": "O 67%, P 27%"}, {"frequency_cm-1": 604, "symmetry": "Au (∥ b)", "relative_intensity": 7, "raman_active": false, "kinetic_energy": "O 66%, P 28%"}, {"frequency_cm-1": 607, "symmetry": "Bu (⊥ b)", "relative_intensity": 0, "raman_active": false, "kinetic_energy": "O 76%, P 21%"}, {"frequency_cm-1": 614, "symmetry": "Ag", "relative_intensity": null, "raman_active": true, "kinetic_energy": "O 71%, P 24%"}, {"frequency_cm-1": 614, "symmetry": "Bg", "relative_intensity": null, "raman_active": true, "kinetic_energy": "O 74%, P 18%"}, {"frequency_cm-1": 615, "symmetry": "Au (∥ b)", "relative_intensity": 0, "raman_active": false, "kinetic_energy": "O 71%, P 24%"}, {"frequency_cm-1": 616, "symmetry": "Bu (⊥ b)", "relative_intensity": 21, "raman_active": false, "kinetic_energy": "O 73%, P 21%"}, {"frequency_cm-1": 621, "symmetry": "Bu (⊥ b)", "relative_intensity": 3, "raman_active": false, "kinetic_energy": "O 72%, P 23%"}, {"frequency_cm-1": 622, "symmetry": "Bg", "relative_intensity": null, "raman_active": true, "kinetic_energy": "O 71%, P 24%"}, {"frequency_cm-1": 625, "symmetry": "Au (∥ b)", "relative_intensity": 15, "raman_active": false, "kinetic_energy": "O 80%, P 17%"}, {"frequency_cm-1": 628, "symmetry": "Ag", "relative_intensity": null, "raman_active": true, "kinetic_energy": "O 77%, P 18%"}, {"frequency_cm-1": 633, "symmetry": "Bg", "relative_intensity": null, "raman_active": true, "kinetic_energy": "O 81%, P 17%"}, {"frequency_cm-1": 896, "symmetry": "Ag", "relative_intensity": null, "raman_active": true, "kinetic_energy": "O 73%, P 26%", "motion": "stretches P–O"}, {"frequency_cm-1": 897, "symmetry": "Bg", "relative_intensity": null, "raman_active": true, "kinetic_energy": "O 74%, P 25%", "motion": "stretches P–O"}, {"frequency_cm-1": 907, "symmetry": "Bu (⊥ b)", "relative_intensity": 36, "raman_active": false, "kinetic_energy": "O 74%, P 25%", "motion": "stretches P–O"}, {"frequency_cm-1": 908, "symmetry": "Au (∥ b)", "relative_intensity": 13, "raman_active": false, "kinetic_energy": "O 77%, P 22%", "motion": "stretches P–O"}, {"frequency_cm-1": 921, "symmetry": "Ag", "relative_intensity": null, "raman_active": true, "kinetic_energy": "O 66%, P 34%", "motion": "stretches P–O"}, {"frequency_cm-1": 924, "symmetry": "Au (∥ b)", "relative_intensity": 19, "raman_active": false, "kinetic_energy": "O 72%, P 28%", "motion": "stretches P–O"}, {"frequency_cm-1": 932, "symmetry": "Bu (⊥ b)", "relative_intensity": 100, "raman_active": false, "kinetic_energy": "O 73%, P 25%", "motion": "stretches P–O"}, {"frequency_cm-1": 943, "symmetry": "Bg", "relative_intensity": null, "raman_active": true, "kinetic_energy": "O 66%, P 27%", "motion": "stretches P–O"}, {"frequency_cm-1": 956, "symmetry": "Au (∥ b)", "relative_intensity": 8, "raman_active": false, "kinetic_energy": "O 84%", "motion": "stretches P–O"}, {"frequency_cm-1": 956, "symmetry": "Bu (⊥ b)", "relative_intensity": 80, "raman_active": false, "kinetic_energy": "O 79%"}, {"frequency_cm-1": 959, "symmetry": "Bg", "relative_intensity": null, "raman_active": true, "kinetic_energy": "O 92%", "motion": "stretches P–O"}, {"frequency_cm-1": 959, "symmetry": "Bu (⊥ b)", "relative_intensity": 53, "raman_active": false, "kinetic_energy": "O 89%", "motion": "stretches P–O"}, {"frequency_cm-1": 961, "symmetry": "Ag", "relative_intensity": null, "raman_active": true, "kinetic_energy": "O 89%", "motion": "stretches P–O"}, {"frequency_cm-1": 967, "symmetry": "Bg", "relative_intensity": null, "raman_active": true, "kinetic_energy": "O 85%", "motion": "stretches P–O"}, {"frequency_cm-1": 968, "symmetry": "Ag", "relative_intensity": null, "raman_active": true, "kinetic_energy": "O 82%, P 17%", "motion": "stretches P–O"}, {"frequency_cm-1": 985, "symmetry": "Au (∥ b)", "relative_intensity": 0, "raman_active": false, "kinetic_energy": "O 87%", "motion": "stretches P–O"}, {"frequency_cm-1": 989, "symmetry": "Ag", "relative_intensity": null, "raman_active": true, "kinetic_energy": "O 83%, V 15%"}, {"frequency_cm-1": 997, "symmetry": "Bu (⊥ b)", "relative_intensity": 47, "raman_active": false, "kinetic_energy": "O 71%, P 27%", "motion": "stretches P–O"}, {"frequency_cm-1": 1002, "symmetry": "Au (∥ b)", "relative_intensity": 0, "raman_active": false, "kinetic_energy": "O 70%, P 17%"}, {"frequency_cm-1": 1011, "symmetry": "Bg", "relative_intensity": null, "raman_active": true, "kinetic_energy": "O 71%, P 21%", "motion": "stretches P–O"}, {"frequency_cm-1": 1028, "symmetry": "Ag", "relative_intensity": null, "raman_active": true, "kinetic_energy": "O 64%, P 34%", "motion": "stretches P–O"}, {"frequency_cm-1": 1033, "symmetry": "Au (∥ b)", "relative_intensity": 0, "raman_active": false, "kinetic_energy": "O 66%, P 34%", "motion": "stretches P–O"}, {"frequency_cm-1": 1043, "symmetry": "Bg", "relative_intensity": null, "raman_active": true, "kinetic_energy": "O 64%, P 34%", "motion": "stretches P–O"}, {"frequency_cm-1": 1049, "symmetry": "Bu (⊥ b)", "relative_intensity": 56, "raman_active": false, "kinetic_energy": "O 66%, P 34%", "motion": "stretches P–O"}, {"frequency_cm-1": 1058, "symmetry": "Ag", "relative_intensity": null, "raman_active": true, "kinetic_energy": "O 61%, P 38%", "motion": "stretches P–O"}, {"frequency_cm-1": 1080, "symmetry": "Bu (⊥ b)", "relative_intensity": 18, "raman_active": false, "kinetic_energy": "O 59%, P 40%", "motion": "stretches P–O"}, {"frequency_cm-1": 1083, "symmetry": "Au (∥ b)", "relative_intensity": 68, "raman_active": false, "kinetic_energy": "O 57%, P 42%", "motion": "stretches P–O"}, {"frequency_cm-1": 1099, "symmetry": "Bu (⊥ b)", "relative_intensity": 10, "raman_active": false, "kinetic_energy": "O 60%, P 37%", "motion": "stretches P–O"}, {"frequency_cm-1": 1100, "symmetry": "Bg", "relative_intensity": null, "raman_active": true, "kinetic_energy": "O 62%, P 34%", "motion": "stretches P–O"}, {"frequency_cm-1": 1106, "symmetry": "Bg", "relative_intensity": null, "raman_active": true, "kinetic_energy": "O 56%, P 43%", "motion": "stretches P–O"}, {"frequency_cm-1": 1107, "symmetry": "Ag", "relative_intensity": null, "raman_active": true, "kinetic_energy": "O 57%, P 42%", "motion": "stretches P–O"}, {"frequency_cm-1": 1107, "symmetry": "Au (∥ b)", "relative_intensity": 11, "raman_active": false, "kinetic_energy": "O 59%, P 41%", "motion": "stretches P–O"}, {"frequency_cm-1": 1148, "symmetry": "Au (∥ b)", "relative_intensity": 53, "raman_active": false, "kinetic_energy": "O 56%, P 44%", "motion": "stretches P–O"}, {"frequency_cm-1": 1150, "symmetry": "Ag", "relative_intensity": null, "raman_active": true, "kinetic_energy": "O 56%, P 44%", "motion": "stretches P–O"}, {"frequency_cm-1": 1166, "symmetry": "Bu (⊥ b)", "relative_intensity": 11, "raman_active": false, "kinetic_energy": "O 55%, P 45%", "motion": "stretches P–O"}, {"frequency_cm-1": 1167, "symmetry": "Bg", "relative_intensity": null, "raman_active": true, "kinetic_energy": "O 54%, P 45%", "motion": "stretches P–O"}]}, "ground_state": {"method": "r²SCAN+U", "program": "dft", "energy_above_hull_meV_per_atom": 0, "magnetic_order": "ferromagnetic", "kind_of_order_is_decided_in_this_method": false}, "notes_on_the_results": {"notes": ["The second strongest line, at 956 cm⁻¹, is 80% as strong as the strongest, so a small error could make them change places.", "The Born charges, as means over directions and each element's atoms, are 2.85 for Ba, 2.53 for Ca, 3.63 for V, 3.53 for P and −1.79 for O. A line's dipole needn't follow from the mean Born charges, since their principal values run from 2.58 to 4.32 for P and from −3.37 to −0.77 for O.", "The remaining notes are on the crystal's structure and ground state.", "The magnetic order is undecided, since the lowest states are too close to rank with confidence."]}, "run_times": {"this_property": ["r²SCAN+U finite-difference Γ-point phonons with their ground state (56 atoms, 24 k-points, spin-polarised): 73 min on 16 vCPUs (Intel Xeon).", "r²SCAN+U single point with Berry-phase polarisation, 85 runs (56 atoms, 32 k-points, spin-polarised): 62 s to 3.9 min each on 16 vCPUs (Intel Xeon), summing to 2.8 h.", "HSE06 single point (56 atoms, 9 k-points, spin-polarised): 21 min on 16 vCPUs (Intel Xeon).", "HSE06 DFPT permittivity and Born charges with their ground state (56 atoms, 9 k-points, further k-points of its own for the field's response, spin-polarised): 35 min on 32 vCPUs (Intel Xeon).", "Together these used 88 vCPU-hours."]}}